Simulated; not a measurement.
{"formula": "NaHg6F12", "space_group": "R-3", "property": "relaxed structure and formation energy", "method": {"name": "r²SCAN", "program": "our DFT code", "known_error": "On oxides and halides in our tests, it missed measured formation enthalpies by 0.07 eV per atom and volumes by 1% on average. Its competing phases and elements may have used any of our builds. Put on one zero, their energies agreed within 0.13 meV per atom in nine of ten, but about one magnetic run in fifty ended in another state."}, "notes": ["A learned potential took the relaxation's first steps, and DFT finished it. No distortion of lower symmetry was looked for, except any that an order of spins or orbitals brings, so the crystal may be unstable against one.", "The values with spin–orbit coupling rest on a further run, with no atom moved. All the others leave it out. In our tests on six compounds, our DFT code and VASP differed by 0.01 eV per atom on average in the coupling's effect on the formation energy.", "The hull is built from a list of measured and predicted phases of these elements, in the same method. Most of those were relaxed by a learned potential and then loosely by DFT, which in a few left the potential's cell as it was.", "The states at the Fermi level are averaged over about 0.1 eV.", "A label such as F1 counts that element's sites, in the structure's order.", "The formation energy is relative to bcc Na, solid Hg and F₂ molecules.", "Our list of phases has no other structure of this formula, so none was compared."], "values": {"formation_energy_eV_per_atom": -1.691, "energy_above_hull_meV_per_atom": 37, "cohesive_energy_eV_per_atom": 2.45, "band_gap_eV": 0.0, "states_at_fermi_level_per_eV_per_atom": 0.08, "unenhanced_sommerfeld_coefficient_mJ_per_K2_per_mol_of_atoms": 0.18, "density_g_per_cm3": 8.22, "volume_Å3_per_atom": 15.47, "magnetic_order": "none", "formation_energy_with_spin_orbit_eV_per_atom": -1.67, "band_gap_with_spin_orbit_eV": 0.0, "states_at_fermi_level_with_spin_orbit_per_eV_per_atom": 0.08, "dimensions_of_bonding": 3, "is_polar": false, "nearest_neighbours_Å": {"Na–F": 2.28, "Hg–F": 2.3}, "neighbours": {"Na": "6 F at 2.28 Å [NaF₆ octahedron, angles 79 to 101°]", "Hg": "7 F at 2.30 to 2.55 Å", "F1": "4 Hg (1 at 2.32, 2 at 2.43 and 1 at 2.46 Å)", "F2": "1 Na at 2.28 Å and 3 Hg (1 at 2.30, 1 at 2.31 and 1 at 2.55 Å)"}, "shortest_distances_of_other_pairs_Å": {"Hg–Hg": 3.69, "Na–Hg": 3.72}, "lowest_mixture_of_other_formulas": [{"formula": "HgF2", "space_group": "Fm-3m", "share_of_atoms": 0.789, "formation_energy_eV_per_atom": -1.614, "structure_is_from": "the Materials Project"}, {"formula": "HgF", "space_group": "I4/mmm", "share_of_atoms": 0.105, "formation_energy_eV_per_atom": -1.358, "structure_is_from": "the Materials Project"}, {"formula": "NaF", "space_group": "Fm-3m", "share_of_atoms": 0.105, "formation_energy_eV_per_atom": -2.951, "structure_is_from": "the Materials Project"}], "energy_above_that_mixture_meV_per_atom": 37}, "structure": {"cell": {"a": 10.383, "c": 9.446}, "sites": [["Na", "3a", 0, 0, 0], ["Hg", "18f", 0.0531, 0.2632, 0.6534], ["F", "18f", 0.0384, 0.2186, 0.3962], ["F", "18f", 0.04, 0.213, 0.8918]], "relaxed_in": "r²SCAN", "before_relaxation": {"source": "a calculated one from the Alexandria database", "space_group": "R-3", "cell": {"a": 10.585, "c": 9.643}, "sites": [["Na", "3a", 0, 0, 0], ["Hg", "18f", 0.0514, 0.2613, 0.6543], ["F", "18f", 0.0364, 0.218, 0.396], ["F", "18f", 0.0369, 0.2126, 0.8914]]}}, "notes_on_the_results": {"notes": ["Through its 6 F, Na shares edges with 6 Hg, and corners with 6 Hg. Through its 7 F, Hg shares edges with 1 Na and 8 Hg, and corners with 1 Na and 2 Hg.", "The relaxed crystal is itself among the listed phases, one from Alexandria.", "No lower state came from starting with parallel spins.", "Its Fermi level lies about 1.5 eV above a gap of about 1.5 eV, with 1 electron between them for every 19 atoms."]}, "run_times": {"relaxation_and_ground_state": ["The learned potential PET-MAD, first guess at the structure, which DFT may not use (19 atoms): 13 s on 4 vCPUs (AMD EPYC).", "Our DFT code, r²SCAN single point, 2 runs (19 atoms): 18 s (81 k-points, light settings) and 33 s (54 k-points, spin-polarised) on 4 vCPUs (Intel Xeon).", "Our DFT code, r²SCAN single point, 3 runs (19 atoms): from 7 s (81 k-points, spin-polarised, light settings) to 18 s (325 k-points) on 16 vCPUs (Intel Xeon), summing to 34 s.", "Our DFT code, r²SCAN relaxation (19 atoms, 144 k-points, 5 steps): 20 s on 16 vCPUs (Intel Xeon).", "Our DFT code, r²SCAN single point with band energies (19 atoms, 160 k-points, bands at 138 k-points): 17 s on 16 vCPUs (Intel Xeon).", "Our DFT code, r²SCAN single point with density of states (19 atoms, 81 k-points, 648-point k-mesh for the density of states): 21 s on 16 vCPUs (Intel Xeon).", "Our DFT code, r²SCAN+SOC single point with density of states (19 atoms, 81 k-points, 648-point k-mesh for the density of states): 97 s on 16 vCPUs (Intel Xeon).", "Together these used 55 vCPU-minutes."]}}